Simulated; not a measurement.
{"formula": "TiCo3Ga2", "space_group": "P4/mmm", "property": "electric field gradients and quadrupole couplings", "method": {"name": "r²SCAN", "program": "dft", "known_error": "In our tests on 74 crystals, none a known magnet or with a U, 83 quadrupole couplings lay typically 10% from the measured ones, but small ones can be far off, and in four salts with nearly degenerate d orbitals Fe's Mössbauer splittings were mostly 1.6 to 3 times too large."}, "notes": ["The gradients are for atoms at rest. Vzz is the tensor's principal value of largest size. A coupling is the size of eQVzz/h, for the isotope's tabulated quadrupole moment Q (Stone, IAEA, INDC(NDS)-0833, 2021). A site's number counts its element's sites in the structure's order.", "The gradients are those of the magnetic state, whose order, uneven filling of the orbitals or slight distortion can give a site a gradient or an asymmetry that the structure's symmetry forbids. Where it makes a site's atoms differ, the largest is given. An NQR line leaves out the hyperfine field of that order, which would split it.", "The remaining notes are on the crystal's structure and ground state.", "r²SCAN puts the magnetic metals Cr, Fe and Co too low in energy beside many of their compounds, so one that has been made can seem unstable, most of all where that element is among its competing phases.", "r²SCAN can give a metal moments that are too large, or that the real one lacks, and can choose the wrong order."], "caution": "Some of these results are doubtful; see the notes after them.", "structure": {"cell": {"a": 2.963, "c": 8.352}, "sites": [["Ti", "1a", 0, 0, 0], ["Co", "1d", 0.5, 0.5, 0.5], ["Co", "2h", 0.5, 0.5, 0.1675], ["Ga", "2g", 0, 0, 0.3364]], "relaxed_in": "r²SCAN", "starting_structure": "a calculated one from the Alexandria database"}, "values": {"sites": {"Ti": {"Vzz_1e21_V_per_m2": 2.53, "asymmetry": 0.0, "isotope": "49Ti", "quadrupole_coupling_size_MHz": 15.1, "highest_NQR_line_MHz": 3.23}, "Co1": {"Vzz_1e21_V_per_m2": -2.82, "asymmetry": 0.0, "isotope": "59Co", "quadrupole_coupling_size_MHz": 28.6, "highest_NQR_line_MHz": 6.13}, "Co2": {"Vzz_1e21_V_per_m2": -4.76, "asymmetry": 0.0, "isotope": "59Co", "quadrupole_coupling_size_MHz": 48.4, "highest_NQR_line_MHz": 10.4}, "Ga": {"Vzz_1e21_V_per_m2": -2.2, "asymmetry": 0.0, "Vzz_axis": "along c (towards a neighbouring Ga)", "isotope": "69Ga", "quadrupole_coupling_size_MHz": 9.09, "highest_NQR_line_MHz": 4.55}}}, "ground_state": {"method": "r²SCAN", "program": "dft", "energy_above_hull_meV_per_atom": 98, "magnetic_order": "antiferromagnetic"}, "notes_on_the_results": {"notes": ["By Löwdin's projections, Ga's p orbital along the axis of Vzz holds 0.90 electrons, and the two across it 0.83 each on average. These counts move charge from anions to cations, so they compare only between sites with like neighbours, and to about 0.03 electron. In our tests an imbalance of under 0.2 electron followed the gradient poorly.", "At Ti, Co1 and Co2, a coarser mesh of k-points may change the gradient by up to a quarter, or by 0.04 × 10²¹ V/m² where it is small.", "The remaining notes are on the crystal's structure and ground state.", "Another structure of this formula, one from Alexandria in space group P-3m1, lies 73 meV per atom below the crystal."]}, "run_times": {"this_property": ["r²SCAN single point with electric field gradients, 2 runs (12 atoms, spin-polarised): 40 s (1,350 k-points) and 60 s (576 k-points) on 16 vCPUs.", "r²SCAN single point (12 atoms, 576 k-points, spin-polarised): 84 s on 16 vCPUs (Intel Xeon).", "Together these used 49 vCPU-minutes."]}}